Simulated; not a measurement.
{"formula": "Fe2V3P6O24Te", "space_group": "P1", "property": "relaxed structure and formation energy", "method": {"name": "r²SCAN+U (U = 2.5 eV on Fe and 1 eV on V)", "program": "dft", "known_error": "On oxides and halides with a U in our tests, it missed measured formation enthalpies by 0.03 eV per atom and volumes by 1% on average. Its competing phases and elements may have used any of our builds. Put on one zero, their energies agreed within 0.13 meV per atom in nine of ten, but about one magnetic run in fifty ended in another state."}, "notes": ["A learned potential took the relaxation's first steps, and DFT finished it. No distortion of lower symmetry was looked for, except any that an order of spins or orbitals brings, so the crystal may be unstable against one.", "The values with spin–orbit coupling rest on a further run, with no atom moved and the spins started along c. All the others leave it out.", "The hull is built from a list of measured and predicted phases of these elements, in the same method. Most of those were relaxed by a learned potential and then loosely by DFT, which in a few left the potential's cell as it was.", "The energies of the metals with a U, and of O₂, F₂ and Cl₂, each have a shift that is fitted to measured formation enthalpies.", "A label such as Fe1 counts that element's sites, in the structure's order.", "Its gap is called direct or indirect in the zone of the magnetic cell, which is twice as large as the crystal's primitive cell and folds its bands.", "In our tests on oxides, the gap in r²SCAN with a U missed measured ones by 0.5 eV on average, and was about as often too wide as too narrow.", "r²SCAN+U can choose the wrong magnetic order, or give one to a crystal that really has none.", "With a U, an order of the d orbitals can distort a crystal far more than it really does."], "caution": "Some of these results are doubtful; see the notes after them.", "values": {"formation_energy_eV_per_atom": -2.282, "energy_above_hull_meV_per_atom": 49, "band_gap_eV": 0.59, "gap_is_direct": true, "least_direct_gap_eV": 0.59, "density_g_per_cm3": 3.6, "volume_Å3_per_atom": 12.32, "magnetic_order": "antiferromagnetic", "kind_of_order_is_decided_in_this_method": false, "net_moment_μB_per_formula_unit": 0.0, "formation_energy_with_spin_orbit_eV_per_atom": -2.28, "band_gap_with_spin_orbit_eV": 0.58, "dimensions_of_bonding": 3, "is_polar": true, "nearest_neighbours_Å": {"P–O": 1.5, "V–O": 1.88, "Fe–O": 2.09, "O–Te": 2.1}, "neighbours": {"Fe1": "6 O at 2.09 to 2.24 Å", "Fe2": "6 O at 2.14 to 2.29 Å", "V1 and V3": "6 O at 1.93 to 2.09 Å [VO₆ octahedron, angles 79 to 100°]", "V2": "6 O at 1.88 to 1.98 Å [VO₆ octahedron, angles 79 to 99°]", "P1, P2, P3, P4, P5 and P6": "4 O at 1.50 to 1.59 Å", "O1, O4, O8, O12, O13, O16, O17, O20 and O21": "1 P at 1.50 to 1.53 Å and 1 V at 1.88 to 1.99 Å (P–O–V 149 to 171°)", "O2, O7 and O22": "1 P at 1.59 Å, 1 Te at 2.10 to 2.15 Å and 1 Fe at 2.17 to 2.24 Å", "O3, O6, O9, O11, O14, O15, O18, O19 and O24": "1 P at 1.53 to 1.55 Å, 1 V at 1.92 to 2.09 Å and 1 Fe at 2.09 to 2.29 Å", "O5, O10 and O23": "1 P at 1.53 Å and 1 Te at 2.15 to 2.22 Å (P–O–Te 123 to 131°)", "Te": "6 O at 2.10 to 2.22 Å"}, "shortest_distances_of_other_pairs_Å": {"Fe–V": 2.85}, "lowest_mixture_of_other_formulas": [{"formula": "VPO4", "space_group": "Cmcm", "share_of_atoms": 0.5, "formation_energy_eV_per_atom": -2.574, "structure_is_from": "the Materials Project"}, {"formula": "Fe7(PO4)6", "space_group": "P-1", "share_of_atoms": 0.189, "formation_energy_eV_per_atom": -2.199, "structure_is_from": "the Materials Project"}, {"formula": "P2Te2O9", "space_group": "Cc", "share_of_atoms": 0.171, "formation_energy_eV_per_atom": -1.856, "structure_is_from": "the Materials Project"}, {"formula": "Fe3(P2O7)2", "space_group": "Pnma", "share_of_atoms": 0.138, "formation_energy_eV_per_atom": -2.247, "structure_is_from": "the Materials Project"}, {"formula": "Te", "share_of_atoms": 0.002}], "energy_above_that_mixture_meV_per_atom": 49}, "structure": {"cell": {"a": 8.424, "b": 8.489, "c": 8.495, "alpha": 61.22, "beta": 61.69, "gamma": 61.45}, "sites": [["Fe", "1a", 0, 0, 0], ["Fe", "1a", 0.5001, 0.4968, 0.5061], ["V", "1a", 0.3526, 0.3571, 0.3559], ["V", "1a", 0.6481, 0.6493, 0.6476], ["V", "1a", 0.8607, 0.8618, 0.8611], ["P", "1a", 0.0502, 0.465, 0.7493], ["P", "1a", 0.2543, 0.9435, 0.558], ["P", "1a", 0.4608, 0.7492, 0.0476], ["P", "1a", 0.5544, 0.2539, 0.9394], ["P", "1a", 0.7506, 0.0487, 0.4608], ["P", "1a", 0.9379, 0.5537, 0.2562], ["O", "1a", 0.016, 0.6177, 0.815], ["O", "1a", 0.0539, 0.2673, 0.9157], ["O", "1a", 0.0967, 0.9389, 0.7502], ["O", "1a", 0.1036, 0.4833, 0.3244], ["O", "1a", 0.1904, 0.9432, 0.417], ["O", "1a", 0.2442, 0.4384, 0.5929], ["O", "1a", 0.2609, 0.9148, 0.0552], ["O", "1a", 0.3187, 0.1096, 0.4911], ["O", "1a", 0.4178, 0.7509, 0.5864], ["O", "1a", 0.4204, 0.1944, 0.9214], ["O", "1a", 0.4312, 0.5886, 0.2386], ["O", "1a", 0.4735, 0.3139, 0.1092], ["O", "1a", 0.5052, 0.6909, 0.8824], ["O", "1a", 0.5908, 0.4182, 0.7495], ["O", "1a", 0.5919, 0.2412, 0.4329], ["O", "1a", 0.6137, 0.8116, 0.0204], ["O", "1a", 0.6918, 0.886, 0.4981], ["O", "1a", 0.7443, 0.585, 0.416], ["O", "1a", 0.7488, 0.0941, 0.9418], ["O", "1a", 0.8144, 0.0133, 0.6167], ["O", "1a", 0.8881, 0.5087, 0.6841], ["O", "1a", 0.9178, 0.0589, 0.2632], ["O", "1a", 0.9356, 0.4105, 0.1969], ["O", "1a", 0.9416, 0.7437, 0.0939], ["Te", "1a", 0.1522, 0.153, 0.1485]], "relaxed_in": "r²SCAN+U (U = 2.5 eV on Fe and 1 eV on V)", "before_relaxation": {"source": "a calculated one from the Materials Project", "space_group": "R3", "cell": {"a": 8.767, "c": 21.024}, "sites": [["Fe", "3a", 0, 0, 0], ["Fe", "3a", 0, 0, 0.4957], ["V", "3a", 0, 0, 0.139], ["V", "3a", 0, 0, 0.352], ["V", "3a", 0, 0, 0.6382], ["P", "9b", 0.0067, 0.2927, 0.2468], ["P", "9b", 0.0322, 0.6669, 0.4097], ["O", "9b", 0.0105, 0.8333, 0.4156], ["O", "9b", 0.0153, 0.1975, 0.3071], ["O", "9b", 0.0211, 0.1932, 0.9247], ["O", "9b", 0.1193, 0.6672, 0.474], ["O", "9b", 0.14, 0.4699, 0.8532], ["O", "9b", 0.1396, 0.6678, 0.3528], ["O", "9b", 0.1649, 0.6782, 0.7378], ["O", "9b", 0.1697, 0.4817, 0.2399], ["Te", "3a", 0, 0, 0.8512]]}}, "notes_on_the_results": {"notes": ["The crystal's relaxation began in space group R3 with 36 atoms in the primitive cell, and didn't keep that symmetry.", "Through its 6 O, Fe1 shares faces with 1 V and 1 Te, and corners with 6 P. Through its 6 O, Fe2 shares faces with 2 V, and corners with 6 P. Through its 6 O, each V shares a face with 1 Fe, and corners with 6 P. Through its 4 O, each P shares corners with 2 Fe, 3 V and 1 Te. Through its 6 O, Te shares a face with 1 Fe, and corners with 6 P.", "The formation energy is relative to Fe's fitted energy, V's fitted energy, black P (measured enthalpies usually start from red P or else from white P, which lies higher), O₂'s fitted energy and trigonal Te.", "No other structure of this formula was found to lie lower.", "The magnetic order is undecided, since the lowest states are too close to rank with confidence.", "Occupations of the d shells' natural orbitals, out of 1 for each spin, with U = 2.5 eV on Fe and 1 eV on V: Fe1, majority 1.00 × 2, 0.99 × 3 and minority 0.98, 0.09, 0.07, 0.03, 0.02; Fe2, majority 1.00 × 3, 0.99 × 2 and minority 0.99, 0.09, 0.07, 0.02 × 2; V3, majority 0.99, 0.98, 0.23, 0.21, 0.13 and minority 0.20, 0.19, 0.09, 0.07, 0.06; V2, majority 0.99, 0.31, 0.30, 0.24, 0.23 and minority 0.28, 0.27, 0.17 × 2, 0.11. Other sites are left out.", "The electrons with a U may settle in several states, and this is the lowest that a search found in this cell. The orbitals with a U have less symmetry than the starting structure, and the atoms were free to follow."]}, "run_times": {"relaxation_and_ground_state": ["The learned potential PET-OMat, first guess at the structure, which DFT may not use (36 atoms): 11 s on 4 vCPUs (AMD EPYC).", "r²SCAN+U single point, 4 runs (36 atoms, 3×3×3 k-mesh, spin-polarised): 91 s to 16 min each on 16 vCPUs (AMD EPYC), summing to 31 min.", "r²SCAN+U search for the lowest filling of the orbitals, 2 runs (36 atoms, spin-polarised, light settings): 19 min (8 k-points) and 28 min (9 k-points) on 4 vCPUs (AMD EPYC).", "r²SCAN+U search for the lowest filling of the orbitals (72 atoms, 4 k-points, spin-polarised, light settings): 6.2 min on 16 vCPUs (AMD EPYC).", "r²SCAN+U relaxation, 9 runs (spin-polarised): from 3.6 min (36 atoms, 120 k-points, 2 steps) to 18 min (36 atoms, 48 k-points, 19 steps) on 16 vCPUs (AMD EPYC), summing to 74 min.", "r²SCAN+U single point, 85 runs: from 29 s (36 atoms, 48 k-points, light settings) to 13 min (36 atoms, 192 k-points, spin-polarised) on 16 vCPUs (AMD EPYC), summing to 2.5 h.", "r²SCAN+U single point with band energies, 3 runs (72 atoms, spin-polarised): from 1.7 min (18 k-points, bands at 14 k-points) to 8.6 min (60 k-points, bands at 108 k-points) on 16 vCPUs (AMD EPYC), summing to 15 min.", "r²SCAN+U+SOC single point with band energies (72 atoms, 18 k-points, bands at 14 k-points): 4.3 min on 16 vCPUs (AMD EPYC).", "Together these used 77 vCPU-hours."]}}